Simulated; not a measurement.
{"formula": "WTe2", "space_group": "Pmn2_1", "property": "the phonon spectrum, its stability, and the vibrational entropy and zero-point energy", "method": {"name": "harmonic phonons, starting from the crystal as relaxed in r²SCAN+rVV10", "program": "dft", "settings": {"functional": "r2SCAN"}, "run_in": "r²SCAN+rVV10", "by_quantity": ["standard entropy: r²SCAN+rVV10, harmonic, at 298 K", "heat capacity: r²SCAN+rVV10, harmonic, at constant volume, at 298 K", "highest phonon at Γ without LO–TO splitting: r²SCAN+rVV10, harmonic"], "in_general": "Force constants come from frozen waves, after relaxing the crystal again if the functional is another, and the LO–TO splitting from Born charges. Anharmonicity is left out, so a structure that heat keeps stable can have imaginary modes. Soft modes depend strongly on the cell, and therefore on the functional. Nine in ten simple crystals' entropies lie within 6% of measured ones (76 tests; CRC Handbook; Robie and Hemingway, 1995). The DFT code gives the forces and Born charges. Our own scripts find the force constants and frequencies at the calculated wavevectors. phonopy interpolates between them, and the scripts sum over its modes."}, "notes": ["Dispersion: every mode's frequency in cm⁻¹ along three lines from Γ, in the reciprocal axes of the conventional cell, up to the wave that doubles the primitive cell. A point with * is interpolated. On a superlattice under 10 Å across, a low mode with * can be off by half or more, as one was in HfVGe."], "caution": "Some of these results are doubtful; see the notes after them.", "structure": {"cell": {"a": 3.5, "b": 6.278, "c": 14.383}, "sites": [["W", "2a", 0, 0.0565, 0], ["W", "2a", 0, 0.5882, 0.4853], ["Te", "2a", 0, 0.1921, 0.3914], ["Te", "2a", 0, 0.3144, 0.8481], ["Te", "2a", 0, 0.6603, 0.0938], ["Te", "2a", 0, 0.8453, 0.6371]], "relaxed_in": "r²SCAN+rVV10", "starting_structure": "a calculated one from the Materials Project"}, "values": {"has_no_imaginary_phonon_by_r²SCAN+rVV10": true, "lowest_optical_phonon_at_Γ_(negative_if_imaginary)_by_r²SCAN+rVV10_in_cm⁻¹": 4, "highest_phonon_at_Γ_without_the_LO_shift_by_r²SCAN+rVV10_in_cm⁻¹": 240, "lowest_phonon_among_the_waves_that_double_the_cell_(negative_if_imaginary)_by_r²SCAN+rVV10_in_cm⁻¹": 3, "most_imaginary_phonon_(negative_or_0_if_there_is_none)_by_r²SCAN+rVV10_in_cm⁻¹": 0, "top_of_the_phonon_spectrum_by_r²SCAN+rVV10_in_cm⁻¹": 240, "mean_phonon_frequency_by_r²SCAN+rVV10_in_cm⁻¹": 138, "ratio_of_the_lowest_phonon_gap's_upper_edge_to_its_lower_(1_if_there_is_no_gap)_by_r²SCAN+rVV10": 1, "zero-point_energy_by_r²SCAN+rVV10_in_meV_per_atom": 25.6, "vibrational_entropy_at_298_K_by_r²SCAN+rVV10_in_J/(K·mol_of_atoms)": 37.9, "harmonic_heat_capacity_at_298_K_by_r²SCAN+rVV10_in_J/(K·mol_of_atoms)": 23.9}, "notes_on_the_results": {"notes": ["Harmonic phonons with r²SCAN+rVV10, by frozen waves at 8 distinct wavevectors, interpolated by phonopy from a superlattice that is at least 6 Å across. The softest waves were calculated again with more k-points. The electrons are smeared by 0.15 eV, which weakens any anomaly that comes from the Fermi surface.", "Stability: no mode is imaginary at the wavevectors that were calculated, and the interpolation finds none between them, though it can miss a weak instability to a uniform strain. But the mode of 3 cm⁻¹ at q = (0, 0, 1/2) is within the calculation's noise of zero, and so might be imaginary. Here q is in the reciprocal axes of the conventional cell.", "At Γ the optical modes are at 4, 22, 28, 82, 89, 90, 91, 112, 112, 116, 118, 118, 121, 127, 133, 134 (×2), 136, 137, 156, 157, 160, 162, 163, 163, 174, 175, 214, 214, 215, 217, 239 and 240 cm⁻¹. No mode elsewhere is higher.", "On the zone's boundary, where a wave doubles the cell, the lowest mode at each point is 3 cm⁻¹ at q = (0, 0, 1/2), 42 cm⁻¹ at q = (0, 1/2, 0), 44 cm⁻¹ at q = (0, 1/2, 1/2), 76 cm⁻¹ at q = (1/2, 1/2, 0), 76 cm⁻¹ at q = (1/2, 1/2, 1/2), 77 cm⁻¹ at q = (1/2, 0, 0) and 80 cm⁻¹ at q = (1/2, 0, 1/2). The softest has 58% of its kinetic energy on Te and 42% on W, and moves the atoms mostly along b.", "The spectrum has no gap wider than 6 cm⁻¹.", "The mean frequency is 138 cm⁻¹. By element it is 148 for W and 133 for Te. At 298 K the root-mean-square displacement along one axis, averaged over all directions, is 0.077 Å for W and 0.086 Å for Te. No displacement here counts as a value, and each may be far off, since they rest on a mode that is too near zero beside the calculation's noise.", "The zero-point energy is 25.6 meV per atom, and the vibrational free energy, with it, is −37 meV per atom at 298 K, −185 at 600 K and −441 at 1000 K. At 298 K the entropy is 37.9 and the heat capacity at constant volume 23.9 J/(K·mol of atoms), which is 96% of 3R. These leave out anharmonicity, thermal expansion and the electrons' part.", "Along (ζ, 0, 0), ζ = 0: 0 (×3), 4, 22, 28, 82, 89, 90, 91, 112 (×2), 116, 118, 118, 121, 127, 133, 134 (×2), 136, 137, 156, 157, 160, 162, 163, 163, 174, 175, 214, 214, 215, 217, 239, 240; ζ = 1/4*: 43, 45, 61, 63, 74, 74, 83, 87, 98, 102, 120, 121, 122, 124, 125, 126, 133, 135, 140, 142, 143, 144, 145, 146, 168, 168, 175, 178, 181, 183, 204, 205, 216 (×2), 231, 232; ζ = 1/2: 77 (×2), 83 (×2), 90 (×2), 91 (×2), 110 (×2), 112 (×2), 115 (×2), 117 (×2), 150 (×2), 151 (×2), 158 (×2), 160 (×2), 176 (×2), 176 (×2), 191 (×2), 191 (×2), 221 (×2), 222 (×2).", "Along (0, ζ, 0), ζ = 0: as above; ζ = 1/4*: 14, 28, 31, 38, 56, 56, 71, 78, 83, 85, 110, 111, 116, 117, 118, 119, 123, 127, 130, 132, 143, 146, 156, 156, 160, 160, 162, 165, 171, 171, 212, 213, 217, 218, 239, 240; ζ = 1/2: 42, 43, 50, 52, 61, 61, 64, 65, 95, 95, 110, 110, 112, 112, 115 (×2), 118, 119, 126, 127, 149, 150, 155, 155, 158 (×2), 163, 163, 171, 171, 209 (×2), 220, 220, 240 (×2).", "Along (0, 0, ζ), ζ = 0: as above; ζ = 1/4*: 2, 4, 8, 11, 20, 26, 82, 87, 90, 90, 112 (×2), 116, 118, 118, 120, 128, 132, 134, 135, 136, 137, 156, 157, 161, 162, 163, 163, 174, 174, 213, 213, 215, 217, 239, 240; ζ = 1/2: 3 (×2), 16 (×2), 20 (×2), 85 (×2), 90 (×2), 112 (×2), 117 (×2), 118 (×2), 130 (×2), 135 (×2), 136 (×2), 157 (×2), 162 (×2), 162 (×2), 174 (×2), 213 (×2), 216 (×2), 240 (×2)."]}, "run_times": {"this_calculation": ["r²SCAN+rVV10 single point, 110 runs: from 27 s (12 atoms, 320 k-points) to 4.3 min (24 atoms, 384 k-points) on 16 vCPUs, summing to 3.0 h.", "phonopy, phonon spectrum and thermal properties from given force constants (12 atoms): 2 s on 4 vCPUs (AMD EPYC).", "phonopy, phonon dispersion from given force constants (12 atoms): 1 s on 4 vCPUs (AMD EPYC).", "Together these used 48 vCPU-hours."]}}